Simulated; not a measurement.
{"formula": "In2SiSeS2", "space_group": "C2/m", "property": "band gap", "method": {"name": "HSE06, without phonons or spin–orbit coupling, but for the values that name the coupling", "program": "dft", "known_error": "In our tests on 150 semiconductors to which it gave 1 to 4 eV, HSE06 missed the measured gap by 0.3 eV on average, and was up to about 1 eV too narrow in ionic ones."}, "notes": ["HSE06's band edges were sought on its k-mesh, at points where the ground state's bands lie at or near their edges, and where its own levels pointed to a narrower gap. So a place that symmetry doesn't fix is usually taken from those bands, and is only rough.", "Coordinates of k are in the reciprocal axes of the conventional cell."], "values": {"band_gap_eV": 1.37, "gap_type": "indirect, but nearly direct", "valence_top_at": "near k = (0.14, 0.51, −0.03)", "conduction_bottom_at": "near k = (0, 0.56, 0)", "least_direct_gap_eV": 1.39, "least_direct_gap_at": "near k = (0, 0.53, 0)", "band_gap_with_spin_orbit_eV": 1.36}, "structure": {"cell": {"a": 12.191, "b": 6.581, "c": 9.12, "beta": 121.09}, "sites": [["In", "4i", 0.1176, 0, 0.4053], ["In", "4i", 0.2938, 0, 0.1717], ["Si", "4i", 0.3899, 0, 0.8285], ["Se", "4i", 0.4097, 0, 0.5965], ["S", "4g", 0, 0.2542, 0], ["S", "4i", 0.1981, 0, 0.7644]], "relaxed_in": "r²SCAN+rVV10", "starting_structure": "a calculated one from the Open Quantum Materials Database"}, "ground_state": {"method": "r²SCAN+rVV10", "program": "dft", "energy_above_hull_meV_per_atom": 132, "band_gap_eV": 1.09, "magnetic_order": "none"}, "notes_on_the_results": {"notes": ["At their nearest, the two edges' k-points lie 0.09 Å⁻¹ apart.", "The gap with spin–orbit coupling is HSE06's, less the 0.01 eV that the coupling takes from the gap in r²SCAN on this structure."]}, "run_times": {"this_property": ["HSE06 single point with band energies (12 atoms, 48 k-points, bands at 6 k-points): 23 s on 16 vCPUs (AMD EPYC).", "r²SCAN single point, 2 runs (12 atoms): 10 s (36 k-points) and 20 s (120 k-points) on 4 vCPUs (AMD EPYC).", "r²SCAN single point with band energies (12 atoms, 36 k-points, bands at 79 k-points): 10 s on 16 vCPUs (AMD EPYC).", "r²SCAN single point with band energies, 3 runs (12 atoms, 36 k-points): from 10 s (bands at 11 k-points) to 15 s (bands at 26 k-points) on 4 vCPUs (AMD EPYC), summing to 39 s.", "r²SCAN+SOC single point with band energies (12 atoms, 36 k-points, with a search for the band edges over many further k-points): 12 s on 16 vCPUs (AMD EPYC).", "Together these used 17 vCPU-minutes.", "Of these, the runs added for a study of the band edges with spin–orbit coupling (methods run: r²SCAN, r²SCAN+SOC) used 10 vCPU-minutes.", "A calculation may also rest on runs that weren't added for it."]}}